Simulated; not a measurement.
{"formula": "Li2PtGa2", "space_group": "R-3m", "property": "electric field gradients and quadrupole couplings", "method": {"name": "r²SCAN", "program": "dft", "known_error": "These runs use's own PAW data, which differ from the ground state's."}, "notes": ["The gradients are for atoms at rest. Vzz is the tensor's principal value of largest size. A coupling is the size of eQVzz/h, for the isotope's tabulated quadrupole moment Q (Stone, IAEA, INDC(NDS)-0833, 2021).", "Spin–orbit coupling is left out, which can move the gradients at and beside Pt. In our tests it moved some heavy elements' by next to nothing, and Bi's in Bi₂Se₃ by over half.", "We haven't compared a gradient at Pt with measurement, so the known error doesn't cover it."], "caution": "Some of these results are doubtful; see the notes after them.", "structure": {"cell": {"a": 4.246, "c": 13.512}, "sites": [["Li", "6c", 0, 0, 0.1989], ["Pt", "3a", 0, 0, 0], ["Ga", "6c", 0, 0, 0.3972]], "relaxed_in": "r²SCAN", "starting_structure": "a calculated one from the Alexandria database"}, "values": {"sites": {"Li": {"Vzz_1e21_V_per_m2": -0.08, "asymmetry": 0.0, "isotope": "7Li", "quadrupole_coupling_size_MHz": 0.075, "highest_NQR_line_MHz": 0.037}, "Pt": {"Vzz_1e21_V_per_m2": 5.95, "asymmetry": 0.0, "Vzz_axis": "along c (towards a neighbouring Li)"}, "Ga": {"Vzz_1e21_V_per_m2": 6.22, "asymmetry": 0.0, "isotope": "69Ga", "quadrupole_coupling_size_MHz": 25.7, "highest_NQR_line_MHz": 12.8}}}, "ground_state": {"method": "r²SCAN", "program": "dft", "energy_above_hull_meV_per_atom": 0, "magnetic_order": "none"}, "notes_on_the_results": {"notes": ["At Pt, a coarser mesh of k-points changes the gradient by 7%.", "By Löwdin's projections in the DFT code, Pt's d orbitals hold 9.07 electrons, and dxy + dx²−y² − (dxz + dyz)/2 − dz² is −0.13, with z along the axis of Vzz. These counts move charge from anions to cations, so they compare only between sites with like neighbours, and to about 0.03 electron. A positive imbalance makes Vzz more positive, but uneven p orbitals, which aren't counted, often outweigh it.", "The gradient at Pt is what is left of large parts that cancel.", "At Li and Ga, a coarser mesh of k-points may change the gradient by up to a quarter, or by 0.04 × 10²¹ V/m² where it is small."]}, "run_times": {"this_property": ["r²SCAN single point with electric field gradients (5 atoms, 6,400 k-points): 31 s on 4 vCPUs (Intel Xeon).", "r²SCAN single point with electric field gradients on a coarser k-mesh as a check (5 atoms, 2,700 k-points): 12 s on 4 vCPUs (Intel Xeon).", "r²SCAN single point (5 atoms, 1,600 k-points): 14 s on 4 vCPUs (Intel Xeon).", "Together these used 3.8 vCPU-minutes."]}}